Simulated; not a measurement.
{"formula": "Lu2CoGa3", "space_group": "P-3m1", "property": "electric field gradients and quadrupole couplings", "method": {"name": "r²SCAN", "program": "dft", "known_error": "In our tests on 74 crystals, none a known magnet or with a U, 83 quadrupole couplings lay typically 10% from the measured ones, but small ones can be far off, and in four salts with nearly degenerate d orbitals Fe's Mössbauer splittings were mostly 1.6 to 3 times too large."}, "notes": ["The gradients are for atoms at rest. Vzz is the tensor's principal value of largest size. A coupling is the size of eQVzz/h, for the isotope's tabulated quadrupole moment Q (Stone, IAEA, INDC(NDS)-0833, 2021). A site's number counts its element's sites in the structure's order.", "Spin–orbit coupling is left out, which can move the gradients at and beside Lu. In our tests it moved some heavy elements' by next to nothing, and Bi's in Bi₂Se₃ by over half.", "The gradients are those of the magnetic state, whose order, uneven filling of the orbitals or slight distortion can give a site a gradient or an asymmetry that the structure's symmetry forbids. Where it makes a site's atoms differ, the largest is given. An NQR line leaves out the hyperfine field of that order, which would split it.", "The remaining notes are on the crystal's structure and ground state.", "A real form can lie above another if it is made at high pressure or temperature. DFT can also misrank two forms, as r²SCAN puts rutile above anatase, and hcp Co above bcc.", "r²SCAN puts the magnetic metals Cr, Fe and Co too low in energy beside many of their compounds, so one that has been made can seem unstable, most of all where that element is among its competing phases.", "r²SCAN can give a metal moments that are too large, or that the real one lacks, and can choose the wrong order."], "caution": "The crystal's structure or ground state is in some doubt; see the notes after the results.", "structure": {"cell": {"a": 8.627, "c": 6.695}, "sites": [["Lu", "2c", 0, 0, 0.248], ["Lu", "6i", 0.4715, 0.5285, 0.2483], ["Co", "2d", "1/3", "2/3", 0.6006], ["Co", "2d", "1/3", "2/3", 0.9591], ["Ga", "6i", 0.1703, 0.8297, 0.5464], ["Ga", "6i", 0.1719, 0.8281, 0.9505]], "relaxed_in": "r²SCAN", "starting_structure": "a measured one from the Crystallography Open Database"}, "values": {"sites": {"Lu1": {"Vzz_1e21_V_per_m2": -3.85, "asymmetry": 0.02, "isotope": "175Lu", "quadrupole_coupling_size_MHz": 325, "highest_NQR_line_MHz": 69.6}, "Lu2": {"Vzz_1e21_V_per_m2": 13.5, "asymmetry": 0.42, "isotope": "175Lu", "quadrupole_coupling_size_MHz": 1140, "highest_NQR_line_MHz": 240}, "Co1": {"Vzz_1e21_V_per_m2": 7.57, "asymmetry": 0.13, "isotope": "59Co", "quadrupole_coupling_size_MHz": 76.9, "highest_NQR_line_MHz": 16.4}, "Co2": {"Vzz_1e21_V_per_m2": 3.51, "asymmetry": 0.06, "isotope": "59Co", "quadrupole_coupling_size_MHz": 35.7, "highest_NQR_line_MHz": 7.64}, "Ga1": {"Vzz_1e21_V_per_m2": -6.31, "asymmetry": 0.41, "Vzz_axis": "at 30° to its shortest bond (to Co)", "isotope": "69Ga", "quadrupole_coupling_size_MHz": 26.1, "highest_NQR_line_MHz": 13.4}, "Ga2": {"Vzz_1e21_V_per_m2": -7.49, "asymmetry": 0.59, "isotope": "69Ga", "quadrupole_coupling_size_MHz": 31.0, "highest_NQR_line_MHz": 16.4}}}, "ground_state": {"method": "r²SCAN", "program": "dft", "energy_above_hull_meV_per_atom": 15, "magnetic_order": "antiferromagnetic"}, "notes_on_the_results": {"notes": ["By Löwdin's projections, Ga1's p orbital along the axis of Vzz holds 0.92 electrons, and the two across it 0.75 each on average; Ga2's p orbital along the axis of Vzz holds 0.91 electrons, and the two across it 0.75 each on average. These counts move charge from anions to cations, so they compare only between sites with like neighbours, and to about 0.03 electron. In our tests an imbalance of under 0.2 electron followed the gradient poorly.", "At Lu1, Lu2, Co1 and Co2, a coarser mesh of k-points may change the gradient by up to a quarter, or by 0.04 × 10²¹ V/m² where it is small.", "The remaining notes are on the crystal's structure and ground state.", "The crystal's relaxation began in space group P6_3/mmc with 24 atoms in the primitive cell, and didn't keep that symmetry.", "Started from a learned potential's guess instead, DFT relaxes the crystal into another form, with space group P6_3/mmc and 18.15 Å³ per atom, which is 15 meV per atom lower.", "Another structure of this formula, a measured one (COD 1527419) in space group P6_3/mmc, lies 15 meV per atom below the crystal."]}, "run_times": {"this_property": ["r²SCAN single point with electric field gradients, 2 runs (48 atoms, spin-polarised): 11 min (60 k-points) and 26 min (144 k-points) on 16 vCPUs.", "r²SCAN single point (48 atoms, 144 k-points, spin-polarised): 81 min on 16 vCPUs (Intel Xeon).", "Together these used 31 vCPU-hours."]}}